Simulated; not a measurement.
{"formula": "LaCoGa3", "space_group": "I4mm", "property": "magnetic moments under pressure", "method": {"name": "r²SCAN, from cells of slightly less and more volume with the shape and atoms relaxed, at 0 K", "program": "our DFT code", "known_error": "In our tests of r²SCAN on three strongly magnetic metals, the net moment's fall with pressure was within 12% of the measured one in two of them, but three times too small in YFe₂, and in 29 crystals whose d ln m/d ln V was 1 or more, another meta-GGA found no magnetic order in half, and typically differed by a factor of two in the rest."}, "notes": ["The remaining notes are on the crystal's structure and ground state.", "r²SCAN puts the magnetic metals Cr, Fe and Co too low in energy beside many of their compounds, so one that has been made can seem unstable, most of all where that element is among its competing phases.", "r²SCAN can give a metal moments that are too large, or that the real one lacks, and can choose the wrong order."], "structure": {"cell": {"a": 4.232, "c": 10.589}, "sites": [["La", "2a", 0, 0, 0], ["Co", "2a", 0, 0, 0.3763], ["Ga", "2a", 0, 0, 0.6042], ["Ga", "4b", 0, 0.5, 0.2591]], "relaxed_in": "r²SCAN", "starting_structure": "a calculated one from the Open Quantum Materials Database"}, "values": {"log_moment_slope_with_log_volume": 1.15, "hydrostatic_bulk_modulus_GPa": 84.9}, "ground_state": {"method": "r²SCAN", "program": "our DFT code", "energy_above_hull_meV_per_atom": 66, "magnetic_order": "antiferromagnetic"}, "repeats": [{"of": "a calculation under pressure", "report": ["This is VASP's calculation of the response to pressure, in r²SCAN, after the crystal was relaxed again.", "Under pressure: with 2% less and more volume (steps of 0.02 in ln V), and the shape and atoms relaxed, in the same magnetic order, the pressure changes by +1.66 and −1.56 GPa, which is a bulk modulus of 80.4 GPa.", "The integral of the spin density's size, which is 0.38 μB per atom, changes by −2.17% when squeezed and by +2.18% when stretched, so d ln m/d ln V is 1.09.", "To allow for noise, this repeat takes a kink 1.5 times as large as a first run would. It may leave a strained cell's shape less fully relaxed."], "run_times": {"this_calculation": ["The learned potential PET-OMat, finite-difference Hessian to precondition DFT's relaxation, 4 runs (10 atoms): 11 to 12 s each on 4 vCPUs (AMD EPYC), summing to 45 s."]}}], "notes_on_the_results": {"notes": ["With 2% less and more volume (steps of 0.02 in ln V), and the shape and atoms relaxed, in the same magnetic order, the pressure changes by +1.77 and −1.62 GPa, which is a bulk modulus of 84.9 GPa. Each 1% of volume changes a by 0.33% and c by 0.33%.", "The integral of the spin density's size, which is 0.38 μB per atom, changes by −2.39% when squeezed and by +2.23% when stretched, so d ln m/d ln V is 1.15.", "The remaining notes are on the crystal's structure and ground state.", "Against the structure on which the magnetic orders were first compared, the lowest one's relaxation shifts atoms by up to 0.06 Å."]}, "run_times": {"this_property": ["Our DFT code, r²SCAN relaxation in a fixed cell, 8 runs (10 atoms, 560 k-points, spin-polarised): from 31 s (2 steps) to 46 s (3 steps) on 16 vCPUs (AMD EPYC), summing to 5.1 min."]}}